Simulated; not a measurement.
{"fragment": "cyclo[CH2CH2CH2CH2CH]", "formula": "C5H9", "face": "Rh(100)", "about": "Part of a network of reactions for the thermal atomic layer deposition of Rh on itself. The slab was cut from the crystal at rev-vdW-DF2's lattice (a = 3.811 Å), and is 7.6 Å thick, with its lowest 60% of atoms held. In rev-vdW-DF2 its surface energy is 14% above that of the lowest face that was tried, (111). In rev-vdW-DF2's tests of this slab with Cl, CO and an adatom, a finer k-mesh than the energies' moved an energy of adsorption by up to 0.01 eV (0.6%), a wider cell (where the site was the same) by 0.007 eV (0.4%), and more held layers by 0.02 eV (1.1%), where the percentages are of those energies' mean size.", "method": "Plane-wave PAW DFT. rev-vdW-DF2 made the structures and vibrations, from starts that learned potentials proposed, and r²SCAN+rVV10, optB88-vdW and RPBE are single points on those structures. optB88-vdW is close kin to rev-vdW-DF2, so their agreement shows little, and RPBE has no dispersion, so it binds large fragments too weakly. A star marks what is adsorbed. Each fragment is alone in its cell on a clean face, where a film that grows is crowded and rough. Energies are electronic, with no zero-point energy unless they say so. The slab is Rh80, with its lowest 48 atoms held, in a cell of 1.16 nm² by 25 Å, with a dipole correction. Its k-mesh is 2×2 shifted for structures and 3×3 for energies, which are extrapolated from a Gaussian smearing of 0.2 eV. Each energy had a search for lower electronic states. rev-vdW-DF2's also tested for a magnet, and the other methods have spin only where it found one. Free molecules and solids were relaxed in rev-vdW-DF2 too, in cells and meshes of their own, and each method has one cutoff for them and the slab. Atoms count as bonded within 1.22 times the sum of their covalent radii plus 0.1 Å, and hollows of different stacking aren't told apart. Wavenumbers are with the slab held still, so by the reduced mass the stretch of a bond to one of its atoms is too low, by up to about half where that atom is much the lighter.", "search": "The learned potential PET-MAD relaxed 112 starts, which were made by docking it at random sites. It then tried 96 changes to the lowest. Another learned potential relaxed 144 more starts. DFT relaxed 5 of the proposed structures.", "known_errors": ["Against 9 binding energies of H, O and small molecules on Ru, Rh and Ir, derived from measurements, the mean absolute error was 0.33 eV (29% of the mean size) in rev-vdW-DF2, 0.49 (43%) in r²SCAN+rVV10, 0.33 (29%) in optB88-vdW and 0.29 (25%) in RPBE. In rev-vdW-DF2, all of them were too strong. RPBE's error is mostly that of NH₃ and two alkanes, which it binds too weakly or not at all. In rev-vdW-DF2, 7 differences between them of over 0.2 eV (0.61 on average) were 25% off, and 100% had the right sign. So rev-vdW-DF2 missed our pass mark (0.2 eV and 25%, with differences under 50% off and 85% right in sign). Trends between faces are barely tested. No measured case had a halogen, a precursor or a large ligand, or was on Mo or a compound.", "A random 75 early fragments were searched again, about three times as hard and from another seed. In rev-vdW-DF2 that found a state over 0.1 eV lower (3% of a mean formation energy) in 6 of them, by at most 0.8 eV. The larger ones among them had had about 50 to 65 starts on PET-MAD, where later ones have 112."], "first_starts_that_became_something_else_on_PET-MAD": {"cyclo[CH2CH2CH2CHCH]* + H*": 5}, "formation_energy_eV": {"reaction": "5 CH4(g) → cyclo[CH2CH2CH2CH2CH]* + 5.5 H2(g)", "rev-vdW-DF2": 3.21, "r²SCAN+rVV10": 3.49, "optB88-vdW": 3.19, "RPBE": 5.04, "range": "1.85 eV, 50% of their mean size (0.30 eV without RPBE)", "signs": "agree"}, "in_rev-vdW-DF2": {"bonded": "C to 1 Rh; H to 1 Rh", "bonds_to_the_slab_Å": {"C1–Rh(s)": [2.1], "H5–Rh(s)": [1.97]}, "own_bonds_Å": {"C1–C3": 1.53, "C3–H5": 1.14, "C3–C6": 1.55, "C6–C9": 1.53, "C1–C12": 1.53, "C9–C12": 1.53}, "bader_charge_e": -0.02, "bader_charges_e": {"C1": -0.1, "C3": 0.01, "C6": 0.04, "C9": 0.03, "C12": 0.03}, "work_function_eV": {"clean": 5.37, "with_it": 4.64}, "d_band_centre_of_the_bonded_atoms_when_clean_eV": -1.69, "largest_move_of_a_slab_atom_Å": 0.07, "wavenumbers_cm-1": "48 54 68 86 165 206 267 407 549 651 714 805 832 862 886 895 951 967 1012 1033 1097 1130 1135 1175 1204 1220 1247 1273 1287 1330 1382 1392 1429 2410 2633 2832 2868 2884 2939 2950 2983 2995", "structure_Å": "C1 0.00 0.00 2.15; H2 -0.19 1.09 2.24; C3 1.35 -0.42 2.72; H4 1.78 0.37 3.36; H5 2.18 -0.57 1.94; C6 1.13 -1.76 3.46; H7 1.88 -2.52 3.19; H8 1.21 -1.59 4.55; C9 -0.30 -2.18 3.11; H10 -0.30 -2.78 2.16; H11 -0.77 -2.83 3.87; C12 -1.03 -0.86 2.87; H13 -1.99 -0.98 2.32; H14 -1.28 -0.39 3.84; Rh(s) -0.09 -0.28 0.07; Rh(s) 2.61 -0.30 0.03"}, "doubts": ["Some of these results are doubtful; see the notes after them."], "notes_on_the_results": {"doubts": ["In DFT 2 of its 5 starts didn't stay whole, and the lowest of those became cyclo[CH2CH2CH2CHCH]* + H*, so this minimum may be a high and short-lived one, whose energy is no guide to how strongly the face binds it."]}, "run_times": ["a search for a fragment's poses with the learned potential PET-MAD (94 atoms): 1,142 s on 16 vCPUs (Intel Xeon).", "relaxations with a learned potential, and not DFT (94 atoms): 9 s on one shared H100.", "rev-vdW-DF2 relaxation of a slab, 6 runs (80 to 94 atoms): 67 to 774 s each on 16 vCPUs (AMD EPYC, Intel Xeon).", "rev-vdW-DF2 single point on a slab, with a search for lower electronic states, 3 runs (80 to 94 atoms): 36 to 509 s each on 16 vCPUs (AMD EPYC).", "r²SCAN+rVV10 single point on a slab, with a search for lower electronic states, 2 runs (80 to 94 atoms): 157 to 280 s each on 16 vCPUs (AMD EPYC, Intel Xeon).", "optB88-vdW single point on a slab, with a search for lower electronic states, 2 runs (80 to 94 atoms): 69 to 129 s each on 16 vCPUs (AMD EPYC, Intel Xeon).", "RPBE single point on a slab, with a search for lower electronic states, 2 runs (80 to 94 atoms): 116 to 153 s each on 16 vCPUs (Intel Xeon).", "rev-vdW-DF2 force constants of an adsorbate by finite differences in the DFT code, 3 runs (94 atoms): 712 to 1,083 s each on 16 vCPUs (AMD EPYC, Intel Xeon)."]}